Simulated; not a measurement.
{"material": "monolayer phosphorene on V(110)", "family": "contacts to monolayer semiconductors", "design": {"channel": "phosphorene", "contact": "V", "face": null}, "system": "monolayer phosphorene on V(110)", "channel": "phosphorene", "contact": "V", "contact_structure": "bcc", "contact_face": "(110)", "method": "One unstrained sheet on a slab of the contact, relaxed in r²SCAN+rVV10 by our DFT code, with 0.1 eV of Gaussian smearing, from a structure that the learned potential PET-MAD had chosen and relaxed. The free sheet's HSE06 band edges, with spin–orbit shifts from r²SCAN in VASP, are placed by the electrostatic potential at the sheet's innermost atoms. The values are the cells' weighted mean.", "check_against_measurements": {"summary": "Against published spectra of 18 monolayers on clean conductors (such as those of Bruix et al.), hole barriers were 0.20 eV off (root mean square, and 0.64 at worst), and the change from one channel to another 0.13 eV off, while three monolayer transistors' electron barriers (Xing et al. and Liu et al.) were 0.16 to 0.63 eV under the calculated ones. The change from one contact to another is much less sure: in those spectra it was 0.23 eV off, no better than predicting no change (0.20), and in devices, mostly of thicker flakes that were calculated as one sheet, it was 0.34 eV off against 0.42, a gain that rests on one laboratory's series, with only 5 of 14 large calculated changes measured at half their size or more. One more measured contact gave no result, as its relaxation didn't settle. A later comparison, with one spectrum each of MoSSe, WSSe, PtTe₂, phosphorene, arsenene and PbI₂ (such as that of Sakano et al.), was worse: their hole barriers were 0.38 eV off (0.73 for phosphorene), and a change of channel 0.41 eV, against 0.73 for predicting none. Beyond those, only the dichalcogenides of Mo and W, PtSe₂, InSe and GaSe were compared. The other properties, the metallic compounds and most of the other contacts weren't.", "properties": {"electron barrier": {"bar": "missed, with an error of 0.23 eV in a change of contact in spectra, against 0.20 for predicting no change, though it met the bar in devices and, over all the spectra, for a change of channel", "least_change_taken_as_resolved": "0.45 eV"}, "hole barrier": {"bar": "missed, with an error of 0.23 eV in a change of contact in spectra, against 0.20 for predicting no change, though it met the bar in devices and, over all the spectra, for a change of channel", "least_change_taken_as_resolved": "0.45 eV"}}, "failed": {"a barrier's change between two contacts, against spectra": "an error in a change of 0.23 eV, against a bar of 0.40 and 0.20 for predicting no change, though it beat that against devices"}}, "limits": "This is an ideal, clean and static contact to an undoped sheet, unlike a metal that is evaporated straight onto one. The free sheet's edges are moved rigidly, which leaves out the contact's screening of the gap and the mixing of their states. Barriers read from transistors can be far lower. Only pure Fe, Co and Ni have spin, and no charge density wave is looked for, though a contact's free top layer can relax into one. The sheet can shift one thin slab's work function by up to about 0.3 eV.", "caution": "Some of these results are doubtful; see the notes after them.", "definitions": "The electron barrier is the sheet's conduction edge less the Fermi level, and the hole barrier the Fermi level less its valence edge. The spacing is between the two facing planes of atoms. The work of separation parts the two without letting either relax.", "free_sheet": {"structure": "black phosphorus", "lattice_A": [3.287, 4.587], "ionisation_energy_eV": 5.432, "electron_affinity_eV": 3.915}, "values": {"electron_barrier_eV": 0.803, "hole_barrier_eV": 0.715, "work_function_of_slab_underside_eV": 4.931, "vacuum_level_change_on_adding_sheet_eV": -0.513, "rigid_work_of_separation_J_per_m2": 5.917, "spacing_between_outer_planes_A": 1.737}, "cells": [{"contact_thickness": "5 planes", "contact_strains": [0.0138, 0.0004], "area_A2": 120.59, "weight": 0.5, "values": {"electron_barrier_eV": 0.807, "hole_barrier_eV": 0.71, "work_function_of_slab_underside_eV": 4.939, "vacuum_level_change_on_adding_sheet_eV": -0.516, "rigid_work_of_separation_J_per_m2": 5.89, "spacing_between_outer_planes_A": 1.739}, "largest_force_eV_per_A": 0.012, "structure_from_learned_potential": {"cell_A": [[6.573, 0.0, 0.0], [0.0, 18.346, 0.0], [0.0, 0.0, 26.77]], "symbols": ["P", "P", "P", "P", "P", "P", "P", "P", "P", "P", "P", "P", "P", "P", "P", "P", "P", "P", "P", "P", "P", "P", "P", "P", "P", "P", "P", "P", "P", "P", "P", "P", "V", "V", "V", "V", "V", "V", "V", "V", "V", "V", "V", "V", "V", "V", "V", "V", "V", "V", "V", "V", "V", "V", "V", "V", "V", "V", "V", "V", "V", "V", "V", "V", "V", "V", "V", "V", "V", "V", "V", "V", "V", "V", "V", "V", "V", "V", "V", "V", "V", "V", "V", "V", "V", "V", "V", "V", "V", "V", "V", "V", "V", "V", "V", "V", "V", "V", "V", "V", "V", "V", "V", "V", "V", "V", "V", "V", "V", "V", "V", "V", "V", "V", "V", "V", "V", "V", "V", "V", "V", "V", "V", "V", "V", "V", "V"], "positions_A": [[3.951, 12.402, 19.312], [5.616, 13.84, 19.126], [5.58, 14.064, 16.908], [3.673, 15.968, 17.19], [3.807, 16.426, 19.508], [5.302, 17.941, 19.77], [6.899, 19.607, 17.073], [5.123, 21.517, 16.919], [5.346, 21.5, 19.112], [7.16, 22.806, 19.062], [7.433, 22.832, 16.866], [5.277, 24.994, 17.207], [5.068, 25.876, 19.292], [6.662, 27.368, 19.098], [6.575, 27.583, 16.887], [4.082, 29.972, 17.225], [7.211, 12.27, 19.108], [8.795, 13.78, 19.29], [8.6, 14.627, 17.203], [6.462, 16.921, 16.843], [6.947, 16.762, 18.986], [8.816, 17.967, 19.257], [10.048, 18.732, 17.403], [9.048, 20.653, 17.174], [8.781, 21.355, 19.43], [10.276, 22.933, 19.487], [10.052, 23.758, 17.214], [8.456, 25.483, 16.99], [8.281, 25.846, 19.204], [9.934, 27.29, 19.335], [9.761, 28.051, 17.245], [7.303, 30.366, 16.892], [0.043, 0.024, 15.169], [2.368, 0.927, 15.256], [0.65, 2.845, 15.316], [4.828, 1.8, 15.231], [3.075, 3.854, 15.538], [1.38, 5.833, 15.189], [5.505, 4.864, 15.437], [3.76, 6.843, 15.297], [2.086, 8.774, 15.427], [0.356, 10.636, 15.198], [6.208, 7.661, 15.335], [4.604, 9.656, 15.405], [2.678, 11.603, 15.386], [1.071, 13.623, 15.348], [5.202, 12.463, 15.385], [3.569, 14.43, 15.348], [1.785, 16.403, 15.432], [5.895, 15.471, 15.209], [4.169, 17.429, 15.518], [6.227, 16.898, 13.213], [2.076, 17.863, 13.213], [0.346, 1.448, 13.213], [4.498, 0.483, 13.213], [2.768, 2.414, 13.213], [1.038, 4.345, 13.213], [5.189, 3.38, 13.213], [3.46, 5.311, 13.213], [1.73, 7.242, 13.213], [0.0, 9.173, 13.213], [5.881, 6.276, 13.213], [4.152, 8.208, 13.213], [2.422, 10.139, 13.213], [0.692, 12.07, 13.213], [4.844, 11.104, 13.213], [3.114, 13.035, 13.213], [1.384, 14.967, 13.213], [5.535, 14.001, 13.213], [3.806, 15.932, 13.213], [5.881, 15.449, 11.118], [1.73, 16.415, 11.118], [0.0, 0.0, 11.118], [4.152, 17.381, 11.118], [2.422, 0.966, 11.118], [0.692, 2.897, 11.118], [4.844, 1.931, 11.118], [3.114, 3.862, 11.118], [1.384, 5.794, 11.118], [6.227, 7.725, 11.118], [5.535, 4.828, 11.118], [3.806, 6.759, 11.118], [2.076, 8.69, 11.118], [0.346, 10.622, 11.118], [4.498, 9.656, 11.118], [2.768, 11.587, 11.118], [1.038, 13.518, 11.118], [5.189, 12.553, 11.118], [3.46, 14.484, 11.118], [5.535, 14.001, 8.956], [1.384, 14.967, 8.956], [6.227, 16.898, 8.956], [3.806, 15.932, 8.956], [2.076, 17.863, 8.956], [0.346, 1.448, 8.956], [4.498, 0.483, 8.956], [2.768, 2.414, 8.956], [1.038, 4.345, 8.956], [5.881, 6.276, 8.956], [5.189, 3.38, 8.956], [3.46, 5.311, 8.956], [1.73, 7.242, 8.956], [0.0, 9.173, 8.956], [4.152, 8.208, 8.956], [2.422, 10.139, 8.956], [0.692, 12.07, 8.956], [4.844, 11.104, 8.956], [3.114, 13.035, 8.956], [5.189, 12.553, 7.0], [1.038, 13.518, 7.0], [5.881, 15.449, 7.0], [3.46, 14.484, 7.0], [1.73, 16.415, 7.0], [0.0, 0.0, 7.0], [4.152, 17.381, 7.0], [2.422, 0.966, 7.0], [0.692, 2.897, 7.0], [5.535, 4.828, 7.0], [4.844, 1.931, 7.0], [3.114, 3.862, 7.0], [1.384, 5.794, 7.0], [6.227, 7.725, 7.0], [3.806, 6.759, 7.0], [2.076, 8.69, 7.0], [0.346, 10.622, 7.0], [4.498, 9.656, 7.0], [2.768, 11.587, 7.0]]}, "structure_after_dft": {"cell_A": [[6.573, 0.0, 0.0], [0.0, 18.346, 0.0], [0.0, 0.0, 26.77]], "symbols": ["P", "P", "P", "P", "P", "P", "P", "P", "P", "P", "P", "P", "P", "P", "P", "P", "P", "P", "P", "P", "P", "P", "P", "P", "P", "P", "P", "P", "P", "P", "P", "P", "V", "V", "V", "V", "V", "V", "V", "V", "V", "V", "V", "V", "V", "V", "V", "V", "V", "V", "V", "V", "V", "V", "V", "V", "V", "V", "V", "V", "V", "V", "V", "V", "V", "V", "V", "V", "V", "V", "V", "V", "V", "V", "V", "V", "V", "V", "V", "V", "V", "V", "V", "V", "V", "V", "V", "V", "V", "V", "V", "V", "V", "V", "V", "V", "V", "V", "V", "V", "V", "V", "V", "V", "V", "V", "V", "V", "V", "V", "V", "V", "V", "V", "V", "V", "V", "V", "V", "V", "V", "V", "V", "V", "V", "V", "V"], "positions_A": [[3.982, 12.336, 19.338], [5.59, 13.814, 19.152], [5.466, 14.08, 16.937], [3.094, 16.359, 17.289], [2.844, 17.112, 19.363], [4.486, 18.561, 19.255], [7.438, 19.376, 17.239], [5.22, 21.568, 16.869], [5.504, 21.548, 19.078], [7.296, 22.87, 19.078], [7.581, 22.849, 16.869], [5.363, 25.042, 17.24], [5.096, 25.883, 19.323], [6.682, 27.372, 19.155], [6.604, 27.614, 16.937], [4.156, 29.934, 17.252], [7.21, 12.258, 19.153], [8.819, 13.736, 19.338], [8.645, 14.484, 17.252], [6.194, 16.804, 16.937], [6.118, 17.044, 19.155], [7.703, 18.535, 19.323], [10.875, 18.952, 17.029], [9.244, 20.618, 17.211], [8.932, 21.442, 19.529], [10.442, 22.976, 19.528], [10.133, 23.797, 17.21], [8.497, 25.467, 17.027], [8.315, 25.855, 19.253], [9.955, 27.305, 19.362], [9.705, 28.06, 17.288], [7.335, 30.338, 16.937], [0.026, 0.034, 15.368], [2.436, 0.843, 15.281], [0.656, 2.795, 15.395], [4.829, 1.838, 15.17], [3.113, 3.862, 15.573], [1.398, 5.886, 15.171], [5.571, 4.929, 15.396], [3.791, 6.882, 15.282], [2.124, 8.787, 15.462], [0.362, 10.646, 15.222], [6.202, 7.691, 15.369], [4.598, 9.666, 15.419], [2.697, 11.61, 15.371], [1.052, 13.638, 15.406], [5.175, 12.434, 15.406], [3.53, 14.462, 15.372], [1.63, 16.404, 15.42], [5.866, 15.426, 15.221], [4.103, 17.285, 15.464], [6.227, 16.898, 13.218], [2.076, 17.863, 13.218], [0.346, 1.448, 13.218], [4.498, 0.483, 13.218], [2.768, 2.414, 13.218], [1.038, 4.345, 13.218], [5.189, 3.38, 13.218], [3.46, 5.311, 13.218], [1.73, 7.242, 13.218], [0.0, 9.173, 13.218], [5.881, 6.276, 13.218], [4.152, 8.208, 13.218], [2.422, 10.139, 13.218], [0.692, 12.07, 13.218], [4.844, 11.104, 13.218], [3.114, 13.035, 13.218], [1.384, 14.967, 13.218], [5.535, 14.001, 13.218], [3.806, 15.932, 13.218], [5.881, 15.449, 11.19], [1.73, 16.415, 11.19], [0.0, 0.0, 11.19], [4.152, 17.381, 11.19], [2.422, 0.966, 11.19], [0.692, 2.897, 11.19], [4.844, 1.931, 11.19], [3.114, 3.862, 11.19], [1.384, 5.794, 11.19], [6.227, 7.725, 11.19], [5.535, 4.828, 11.19], [3.806, 6.759, 11.19], [2.076, 8.69, 11.19], [0.346, 10.622, 11.19], [4.498, 9.656, 11.19], [2.768, 11.587, 11.19], [1.038, 13.518, 11.19], [5.189, 12.553, 11.19], [3.46, 14.484, 11.19], [5.535, 14.001, 9.098], [1.384, 14.967, 9.098], [6.227, 16.898, 9.098], [3.806, 15.932, 9.098], [2.076, 17.863, 9.098], [0.346, 1.448, 9.098], [4.498, 0.483, 9.098], [2.768, 2.414, 9.098], [1.038, 4.345, 9.098], [5.881, 6.276, 9.098], [5.189, 3.38, 9.098], [3.46, 5.311, 9.098], [1.73, 7.242, 9.098], [0.0, 9.173, 9.098], [4.152, 8.208, 9.098], [2.422, 10.139, 9.098], [0.692, 12.07, 9.098], [4.844, 11.104, 9.098], [3.114, 13.035, 9.098], [5.189, 12.553, 7.145], [1.038, 13.518, 7.145], [5.881, 15.449, 7.145], [3.46, 14.484, 7.145], [1.73, 16.415, 7.145], [0.0, 0.0, 7.145], [4.152, 17.381, 7.145], [2.422, 0.966, 7.145], [0.692, 2.897, 7.145], [5.535, 4.828, 7.145], [4.844, 1.931, 7.145], [3.114, 3.862, 7.145], [1.384, 5.794, 7.145], [6.227, 7.725, 7.145], [3.806, 6.759, 7.145], [2.076, 8.69, 7.145], [0.346, 10.622, 7.145], [4.498, 9.656, 7.145], [2.768, 11.587, 7.145]]}}, {"contact_thickness": "6 planes", "contact_strains": [0.0138, 0.0004], "area_A2": 120.59, "weight": 0.5, "values": {"electron_barrier_eV": 0.798, "hole_barrier_eV": 0.719, "work_function_of_slab_underside_eV": 4.922, "vacuum_level_change_on_adding_sheet_eV": -0.51, "rigid_work_of_separation_J_per_m2": 5.944, "spacing_between_outer_planes_A": 1.736}, "largest_force_eV_per_A": 0.012, "structure_from_learned_potential": {"cell_A": [[6.573, 0.0, 0.0], [0.0, 18.346, 0.0], [0.0, 0.0, 28.911]], "symbols": ["P", "P", "P", "P", "P", "P", "P", "P", "P", "P", "P", "P", "P", "P", "P", "P", "P", "P", "P", "P", "P", "P", "P", "P", "P", "P", "P", "P", "P", "P", "P", "P", "V", "V", "V", "V", "V", "V", "V", "V", "V", "V", "V", "V", "V", "V", "V", "V", "V", "V", "V", "V", "V", "V", "V", "V", "V", "V", "V", "V", "V", "V", "V", "V", "V", "V", "V", "V", "V", "V", "V", "V", "V", "V", "V", "V", "V", "V", "V", "V", "V", "V", "V", "V", "V", "V", "V", "V", "V", "V", "V", "V", "V", "V", "V", "V", "V", "V", "V", "V", "V", "V", "V", "V", "V", "V", "V", "V", "V", "V", "V", "V", "V", "V", "V", "V", "V", "V", "V", "V", "V", "V", "V", "V", "V", "V", "V", "V", "V", "V", "V", "V", "V", "V", "V", "V", "V", "V", "V", "V", "V", "V", "V", "V", "V", "V"], "positions_A": [[3.406, 5.512, 21.221], [4.99, 7.02, 21.404], [4.794, 7.87, 19.32], [2.654, 10.17, 18.961], [3.143, 9.998, 21.1], [5.014, 11.204, 21.374], [6.235, 11.974, 19.52], [5.231, 13.893, 19.29], [4.967, 14.593, 21.548], [6.466, 16.167, 21.607], [6.242, 17.0, 19.332], [4.647, 18.724, 19.104], [4.472, 19.085, 21.318], [6.126, 20.528, 21.45], [5.954, 21.29, 19.36], [3.494, 23.609, 19.004], [6.719, 5.642, 21.428], [8.383, 7.082, 21.241], [8.344, 7.299, 19.026], [6.449, 9.205, 19.308], [6.577, 9.664, 21.629], [8.077, 11.167, 21.911], [9.654, 12.85, 19.187], [7.884, 14.756, 19.033], [8.107, 14.734, 21.226], [9.92, 16.043, 21.178], [10.198, 16.075, 18.981], [8.041, 18.233, 19.323], [7.834, 19.114, 21.408], [9.426, 20.608, 21.213], [9.341, 20.824, 19.002], [6.846, 23.212, 19.341], [-0.047, 0.084, 17.413], [2.401, 0.902, 17.451], [0.798, 2.897, 17.522], [4.854, 2.016, 17.542], [3.124, 3.876, 17.312], [1.397, 5.702, 17.5], [5.443, 4.848, 17.5], [3.844, 6.864, 17.461], [2.097, 8.709, 17.33], [0.364, 10.671, 17.637], [6.338, 7.672, 17.465], [4.555, 9.646, 17.552], [2.812, 11.612, 17.281], [1.021, 13.387, 17.342], [5.136, 12.515, 17.369], [3.415, 14.434, 17.431], [1.697, 16.451, 17.554], [5.84, 15.441, 17.656], [4.147, 17.42, 17.303], [6.227, 16.898, 15.322], [2.076, 17.863, 15.322], [0.346, 1.448, 15.322], [4.498, 0.483, 15.322], [2.768, 2.414, 15.322], [1.038, 4.345, 15.322], [5.189, 3.38, 15.322], [3.46, 5.311, 15.322], [1.73, 7.242, 15.322], [0.0, 9.173, 15.322], [5.881, 6.276, 15.322], [4.152, 8.208, 15.322], [2.422, 10.139, 15.322], [0.692, 12.07, 15.322], [4.844, 11.104, 15.322], [3.114, 13.035, 15.322], [1.384, 14.967, 15.322], [5.535, 14.001, 15.322], [3.806, 15.932, 15.322], [5.881, 15.449, 13.227], [1.73, 16.415, 13.227], [0.0, 0.0, 13.227], [4.152, 17.381, 13.227], [2.422, 0.966, 13.227], [0.692, 2.897, 13.227], [4.844, 1.931, 13.227], [3.114, 3.862, 13.227], [1.384, 5.794, 13.227], [6.227, 7.725, 13.227], [5.535, 4.828, 13.227], [3.806, 6.759, 13.227], [2.076, 8.69, 13.227], [0.346, 10.622, 13.227], [4.498, 9.656, 13.227], [2.768, 11.587, 13.227], [1.038, 13.518, 13.227], [5.189, 12.553, 13.227], [3.46, 14.484, 13.227], [5.535, 14.001, 11.111], [1.384, 14.967, 11.111], [6.227, 16.898, 11.111], [3.806, 15.932, 11.111], [2.076, 17.863, 11.111], [0.346, 1.448, 11.111], [4.498, 0.483, 11.111], [2.768, 2.414, 11.111], [1.038, 4.345, 11.111], [5.881, 6.276, 11.111], [5.189, 3.38, 11.111], [3.46, 5.311, 11.111], [1.73, 7.242, 11.111], [0.0, 9.173, 11.111], [4.152, 8.208, 11.111], [2.422, 10.139, 11.111], [0.692, 12.07, 11.111], [4.844, 11.104, 11.111], [3.114, 13.035, 11.111], [5.189, 12.553, 8.956], [1.038, 13.518, 8.956], [5.881, 15.449, 8.956], [3.46, 14.484, 8.956], [1.73, 16.415, 8.956], [0.0, 0.0, 8.956], [4.152, 17.381, 8.956], [2.422, 0.966, 8.956], [0.692, 2.897, 8.956], [5.535, 4.828, 8.956], [4.844, 1.931, 8.956], [3.114, 3.862, 8.956], [1.384, 5.794, 8.956], [6.227, 7.725, 8.956], [3.806, 6.759, 8.956], [2.076, 8.69, 8.956], [0.346, 10.622, 8.956], [4.498, 9.656, 8.956], [2.768, 11.587, 8.956], [4.844, 11.104, 7.0], [0.692, 12.07, 7.0], [5.535, 14.001, 7.0], [3.114, 13.035, 7.0], [1.384, 14.967, 7.0], [6.227, 16.898, 7.0], [3.806, 15.932, 7.0], [2.076, 17.863, 7.0], [0.346, 1.448, 7.0], [5.189, 3.38, 7.0], [4.498, 0.483, 7.0], [2.768, 2.414, 7.0], [1.038, 4.345, 7.0], [5.881, 6.276, 7.0], [3.46, 5.311, 7.0], [1.73, 7.242, 7.0], [0.0, 9.173, 7.0], [4.152, 8.208, 7.0], [2.422, 10.139, 7.0]]}, "structure_after_dft": {"cell_A": [[6.573, 0.0, 0.0], [0.0, 18.346, 0.0], [0.0, 0.0, 28.911]], "symbols": ["P", "P", "P", "P", "P", "P", "P", "P", "P", "P", "P", "P", "P", "P", "P", "P", "P", "P", "P", "P", "P", "P", "P", "P", "P", "P", "P", "P", "P", "P", "P", "P", "V", "V", "V", "V", "V", "V", "V", "V", "V", "V", "V", "V", "V", "V", "V", "V", "V", "V", "V", "V", "V", "V", "V", "V", "V", "V", "V", "V", "V", "V", "V", "V", "V", "V", "V", "V", "V", "V", "V", "V", "V", "V", "V", "V", "V", "V", "V", "V", "V", "V", "V", "V", "V", "V", "V", "V", "V", "V", "V", "V", "V", "V", "V", "V", "V", "V", "V", "V", "V", "V", "V", "V", "V", "V", "V", "V", "V", "V", "V", "V", "V", "V", "V", "V", "V", "V", "V", "V", "V", "V", "V", "V", "V", "V", "V", "V", "V", "V", "V", "V", "V", "V", "V", "V", "V", "V", "V", "V", "V", "V", "V", "V", "V", "V"], "positions_A": [[3.407, 5.499, 21.135], [5.015, 6.977, 21.322], [4.847, 7.721, 19.234], [2.393, 10.045, 18.918], [2.316, 10.284, 21.136], [3.898, 11.778, 21.307], [7.067, 12.194, 19.013], [5.443, 13.857, 19.195], [5.123, 14.684, 21.515], [6.631, 16.217, 21.514], [6.316, 17.041, 19.193], [4.688, 18.708, 19.01], [4.506, 19.098, 21.236], [6.152, 20.542, 21.347], [5.907, 21.293, 19.271], [3.537, 23.577, 18.92], [6.748, 5.574, 21.323], [8.357, 7.052, 21.135], [8.227, 7.321, 18.921], [5.854, 9.606, 19.27], [5.611, 10.353, 21.348], [7.255, 11.799, 21.239], [10.208, 12.616, 19.222], [7.98, 14.811, 18.851], [8.267, 14.791, 21.059], [10.061, 16.109, 21.058], [10.35, 16.086, 18.851], [8.124, 18.282, 19.219], [7.864, 19.118, 21.306], [9.445, 20.613, 21.136], [9.368, 20.854, 18.917], [6.917, 23.176, 19.235], [-0.015, 0.122, 17.266], [2.399, 0.926, 17.351], [0.793, 2.906, 17.407], [4.89, 2.028, 17.447], [3.128, 3.888, 17.205], [1.37, 5.672, 17.391], [5.463, 4.85, 17.36], [3.819, 6.881, 17.391], [2.061, 8.665, 17.205], [0.298, 10.526, 17.447], [6.3, 7.704, 17.36], [4.396, 9.646, 17.407], [2.791, 11.625, 17.351], [1.023, 13.425, 17.154], [5.202, 12.43, 17.266], [3.419, 14.38, 17.38], [1.768, 16.518, 17.382], [5.88, 15.448, 17.561], [4.166, 17.471, 17.154], [6.227, 16.898, 15.196], [2.076, 17.863, 15.196], [0.346, 1.448, 15.196], [4.498, 0.483, 15.196], [2.768, 2.414, 15.196], [1.038, 4.345, 15.196], [5.189, 3.38, 15.196], [3.46, 5.311, 15.196], [1.73, 7.242, 15.196], [0.0, 9.173, 15.196], [5.881, 6.276, 15.196], [4.152, 8.208, 15.196], [2.422, 10.139, 15.196], [0.692, 12.07, 15.196], [4.844, 11.104, 15.196], [3.114, 13.035, 15.196], [1.384, 14.967, 15.196], [5.535, 14.001, 15.196], [3.806, 15.932, 15.196], [5.881, 15.449, 13.161], [1.73, 16.415, 13.161], [0.0, 0.0, 13.161], [4.152, 17.381, 13.161], [2.422, 0.966, 13.161], [0.692, 2.897, 13.161], [4.844, 1.931, 13.161], [3.114, 3.862, 13.161], [1.384, 5.794, 13.161], [6.227, 7.725, 13.161], [5.535, 4.828, 13.161], [3.806, 6.759, 13.161], [2.076, 8.69, 13.161], [0.346, 10.622, 13.161], [4.498, 9.656, 13.161], [2.768, 11.587, 13.161], [1.038, 13.518, 13.161], [5.189, 12.553, 13.161], [3.46, 14.484, 13.161], [5.535, 14.001, 11.088], [1.384, 14.967, 11.088], [6.227, 16.898, 11.088], [3.806, 15.932, 11.088], [2.076, 17.863, 11.088], [0.346, 1.448, 11.088], [4.498, 0.483, 11.088], [2.768, 2.414, 11.088], [1.038, 4.345, 11.088], [5.881, 6.276, 11.088], [5.189, 3.38, 11.088], [3.46, 5.311, 11.088], [1.73, 7.242, 11.088], [0.0, 9.173, 11.088], [4.152, 8.208, 11.088], [2.422, 10.139, 11.088], [0.692, 12.07, 11.088], [4.844, 11.104, 11.088], [3.114, 13.035, 11.088], [5.189, 12.553, 9.005], [1.038, 13.518, 9.005], [5.881, 15.449, 9.005], [3.46, 14.484, 9.005], [1.73, 16.415, 9.005], [0.0, 0.0, 9.005], [4.152, 17.381, 9.005], [2.422, 0.966, 9.005], [0.692, 2.897, 9.005], [5.535, 4.828, 9.005], [4.844, 1.931, 9.005], [3.114, 3.862, 9.005], [1.384, 5.794, 9.005], [6.227, 7.725, 9.005], [3.806, 6.759, 9.005], [2.076, 8.69, 9.005], [0.346, 10.622, 9.005], [4.498, 9.656, 9.005], [2.768, 11.587, 9.005], [4.844, 11.104, 7.051], [0.692, 12.07, 7.051], [5.535, 14.001, 7.051], [3.114, 13.035, 7.051], [1.384, 14.967, 7.051], [6.227, 16.898, 7.051], [3.806, 15.932, 7.051], [2.076, 17.863, 7.051], [0.346, 1.448, 7.051], [5.189, 3.38, 7.051], [4.498, 0.483, 7.051], [2.768, 2.414, 7.051], [1.038, 4.345, 7.051], [5.881, 6.276, 7.051], [3.46, 5.311, 7.051], [1.73, 7.242, 7.051], [0.0, 9.173, 7.051], [4.152, 8.208, 7.051], [2.422, 10.139, 7.051]]}}], "notes_on_the_results": {"notes": ["a bond in the sheet has changed by over 10%, so the barriers only say where the free sheet's edges would lie"]}, "run_times": ["starting structure from the learned potential PET-MAD, 2 runs (127 to 146 atoms): 150 to 172 s each on 16 vCPUs (AMD EPYC).", "r²SCAN+rVV10 relaxation in our DFT code, 4 runs (127 to 146 atoms): 849 to 3,635 s each on 60 vCPUs (AMD EPYC, Intel Xeon).", "r²SCAN+rVV10 single point in our DFT code, 2 runs (127 to 146 atoms): 189 to 399 s each on 60 vCPUs (AMD EPYC, Intel Xeon).", "r²SCAN+rVV10 single points on the whole and its two parts in our DFT code, 2 runs (127 to 146 atoms): 412 to 751 s each on 60 vCPUs (Intel Xeon)."]}